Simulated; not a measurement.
{"formula": "CaAg2RuF8", "space_group": "P2/m", "property": "dielectric response", "method": {"name": "r²SCAN finite displacements for the vibrations and the Born charges, by forces and Berry phases, and HSE06 perturbation theory for the electronic permittivity, at 0 K, in its magnetic order", "program": "dft", "known_error": "In our tests of this method on magnetic insulators in which HSE06 gave a value, most of them with a U, the electronic permittivity was typically 5% from the measured one (12 crystals, whose mean errors reached 10%), and the static one typically 7% (15, many measured at room temperature, whose mean errors reached 21%), but no tested crystal had a moment on a 4d or 5d metal."}, "notes": ["Perturbation theory here doesn't take r²SCAN with spin, so the electronic permittivity is HSE06's, on the same structure.", "The indices and the reflectance, at normal incidence, hold well below the gap and above the vibrations, and the polarisability is by Clausius and Mossotti's relation. A single permittivity is a mean over directions, and the single index and the reflectance follow from the mean electronic permittivity. The principal indices are listed lowest first, and the birefringence is their spread.", "Tensors have x along a and y in the plane of a and b, and a Born tensor is that of the atom at its site's listed position, with a row for each direction of the field. An element's sites are numbered in the structure's order.", "The listed frequencies are harmonic, at Γ and transverse, with each degenerate set given once, and a negative one is imaginary. Stability away from Γ wasn't calculated.", "The remaining notes are on the crystal's structure and ground state.", "r²SCAN can choose the wrong magnetic order, or give one to a crystal that really has none."], "caution": "Some of these results are doubtful; see the notes after them.", "values": {"static_permittivity": null, "electronic_permittivity": 2.81, "ionic_permittivity": null, "refractive_index": 1.68, "principal_refractive_indices": [1.599, 1.657, 1.772], "birefringence": 0.173, "reflectance_below_the_gap": 0.064, "electronic_polarisability_Å3_per_formula_unit": 15.6, "static_permittivity_tensor": null, "electronic_permittivity_tensor": [[2.72, 0, 0.26], [0, 2.75, 0], [0.26, 0, 2.98]], "born_charges_e": [{"site": "Ag", "mean": 1.32, "tensor": [[0.96, 0, -0.12], [0, 1.55, 0], [-0.22, 0, 1.45]]}, {"site": "Ca", "mean": 2.51, "tensor": [[2.45, 0, 0.3], [0, 3.07, 0], [0.38, 0, 2.02]]}, {"site": "Ru", "mean": 4.05, "tensor": [[4.2, 0, 1.08], [0, 3.73, 0], [1.45, 0, 4.23]]}, {"site": "F1", "mean": -1.34, "tensor": [[-1.06, 0, -0.2], [0, -1.73, 0], [-0.16, 0, -1.21]]}, {"site": "F2", "mean": -1.13, "tensor": [[-1.63, 0, -0.93], [0, -0.41, 0], [-0.97, 0, -1.34]]}, {"site": "F3", "mean": -1.07, "tensor": [[-0.8, -0.36, 0.28], [-0.19, -1.4, 0.36], [0.22, 0.61, -1.01]]}], "infrared_active_frequencies_cm-1": [-71, 71, 96, 111, 119, 170, 196, 201, 218, 261, 274, 288, 297, 339, 340, 506, 534, 581], "permittivity_that_each_adds": null, "other_optical_frequencies_cm-1": [44, 82, 102, 115, 124, 196, 197, 214, 247, 262, 289, 366, 484, 492, 571], "highest_polar_longitudinal_frequency_cm-1": 660}, "structure": {"cell": {"a": 4.362, "b": 7.057, "c": 5.662, "beta": 94.44}, "sites": [["Ag", "2i", 0, 0.2517, 0], ["Ca", "1g", 0.5, 0, 0.5], ["Ru", "1h", 0.5, 0.5, 0.5], ["F", "2m", 0.0698, 0, 0.2659], ["F", "2n", 0.1357, 0.5, 0.2971], ["F", "4o", 0.3849, 0.2872, 0.6996]], "relaxed_in": "r²SCAN", "starting_structure": "a calculated one from the Alexandria database"}, "ground_state": {"method": "r²SCAN", "program": "dft", "energy_above_hull_meV_per_atom": 64, "magnetic_order": "antiferromagnetic"}, "notes_on_the_results": {"notes": ["The static permittivity is too unsure to count as a result. A vibration at Γ is imaginary, at 71i cm⁻¹, so in r²SCAN the crystal would distort, unless zero-point motion or heat holds it. The ions' response holds only at a minimum. Moving the atoms along the vibration at 71i cm⁻¹ would lower the space group to Pm. From the electrons and the real vibrations alone, the static permittivity would be 6.87 along b, and from 4.50 to 6.58 in the plane of a and c, with a mean of 5.98. That leaves out a polar vibration that came out imaginary or at zero, so a real crystal's value may be far higher for a field along that vibration's dipole.", "The lowest optical vibration's kinetic energy is 51% F and 40% Ca, and the highest one's 71% F and 29% Ru.", "By site, the lowest vibration's kinetic energy is 43% F1 and 40% Ca.", "Where the gap without exact exchange is narrow or closed, as it is here, HSE06's electronic permittivity can be far off.", "The structure's symmetry forbids piezoelectricity.", "For comparison, the crystal was relaxed again and calculated wholly in PBEsol, with a U of 3.5 eV on Ru. Its volume there is 8.5% larger, and its space group is Cmmm. Its gap on the k-mesh is then 0.67 eV. That gives a mean electronic permittivity of 4.74 and no firm static one, with the lowest vibration at 20 cm⁻¹. That relaxation, and any run in PBEsol with phonons or Berry phases, count in this record's times, but not in its values.", "The remaining notes are on the crystal's structure and ground state.", "The crystal's relaxation moved far from the starting structure.", "Without a U, the gap in r²SCAN of a compound with moments on an open d shell can be several times too narrow.", "The ground state leaves out spin–orbit coupling, which is strong on Ru, and can change or remove the moments, and with them the order and any gap."]}, "run_times": {"this_property": ["r²SCAN finite-difference Γ-point phonons with their ground state (24 atoms, 72 k-points, spin-polarised): 12 min on 16 vCPUs (AMD EPYC).", "r²SCAN single point with Berry-phase polarisation, 22 runs (24 atoms, 175 k-points, spin-polarised): 40 s to 2.9 min each on 16 vCPUs, summing to 37 min.", "HSE06 single point (24 atoms, 24 k-points, spin-polarised): 40 s on 16 vCPUs (AMD EPYC).", "HSE06 DFPT permittivity and Born charges with their ground state (24 atoms, 24 k-points, spin-polarised): 53 min on 32 vCPUs (Intel Xeon).", "PBEsol+U single point, 4 runs (24 atoms, spin-polarised): from 19 s to 33 s (both of those: 24 k-points) on 4 vCPUs (Intel Xeon), summing to 97 s.", "PBEsol+U single point, 2 runs (24 atoms, spin-polarised): 18 s (128 k-points) and 30 s (120 k-points) on 16 vCPUs.", "PBEsol+U search for the lowest filling of the orbitals, 2 runs (24 atoms, spin-polarised, light settings): 20 s (8 k-points) and 2.5 min (9 k-points) on 4 vCPUs (Intel Xeon).", "PBEsol+U relaxation, 2 runs (24 atoms, spin-polarised): 36 s (54 k-points, 2 steps) and 77 s (60 k-points, 15 steps) on 16 vCPUs (Intel Xeon).", "PBEsol+U single point with band energies, 2 runs (24 atoms, 120 k-points, spin-polarised): 15 s (bands at 12 k-points) and 62 s (bands at 122 k-points) on 16 vCPUs.", "PBEsol+U DFPT Γ-point phonons, permittivity and Born charges with their ground state (24 atoms, 120 k-points, further k-points of its own for the field's response, spin-polarised): 12 min on 16 vCPUs (AMD EPYC).", "PBEsol+U DFPT Γ-point phonons with their ground state (24 atoms, 384 k-points, spin-polarised): 56 min on 16 vCPUs (Intel Xeon).", "Together these used 61 vCPU-hours."]}}